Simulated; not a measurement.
{"formula": "Y2MnSn2", "space_group": "C2/m", "property": "relaxed structure and formation energy", "method": {"name": "r²SCAN", "program": "dft", "known_error": "On magnetic metals in our tests, it missed measured formation enthalpies by 0.08 eV per atom and volumes by 2% on average. Its competing phases and elements may have used any of our builds. Put on one zero, their energies agreed within 0.13 meV per atom in nine of ten, but about one magnetic run in fifty ended in another state."}, "notes": ["A learned potential took the relaxation's first steps, and DFT finished it. No distortion of lower symmetry was looked for, except any that an order of spins or orbitals brings, so the crystal may be unstable against one.", "The values with spin–orbit coupling rest on a further run, with no atom moved and the spins started along c. All the others leave it out.", "The hull is built from a list of measured and predicted phases of these elements, in the same method. Most of those were relaxed by a learned potential and then loosely by DFT, which in a few left the potential's cell as it was.", "In our tests the cohesive energies of 22 transition metals missed by 0.4 eV per atom on average, and a compound carries its elements' errors in proportion.", "The states at the Fermi level are averaged over about 0.1 eV.", "A label such as Y1 counts that element's sites, in the structure's order.", "Our list of phases has no other structure of this formula, so none was compared.", "r²SCAN puts grey tin, the reference for Sn, about 0.1 eV per atom too far below white tin, the metal (against the real difference in Mehl et al., arXiv:2010.07168). So a metal's formation energy can be about 0.1 eV too high for each Sn atom, as our fit to measured intermetallics also finds, with a wide scatter. That changes its energy above the hull only where elemental Sn is a competing phase.", "r²SCAN can give a metal moments that are too large, or that the real one lacks, and can choose the wrong order."], "structure": {"cell": {"a": 11.392, "b": 4.541, "c": 10.831, "beta": 116.95}, "sites": [["Y", "4i", 0.0026, 0, 0.1717], ["Y", "4i", 0.1834, 0, 0.6083], ["Mn", "4i", 0.2844, 0, 0.15], ["Sn", "4i", 0.3517, 0, 0.9302], ["Sn", "4i", 0.4706, 0, 0.6175]], "relaxed_in": "r²SCAN", "before_relaxation": {"source": "a calculated one from the Alexandria database", "space_group": "C2/m", "cell": {"a": 11.225, "b": 4.514, "c": 10.95, "beta": 117.03}, "sites": [["Y", "4i", 0.0003, 0, 0.1691], ["Y", "4i", 0.184, 0, 0.6117], ["Mn", "4i", 0.2858, 0, 0.1572], ["Sn", "4i", 0.3475, 0, 0.9348], ["Sn", "4i", 0.471, 0, 0.6202]]}}, "values": {"formation_energy_eV_per_atom": -0.686, "energy_above_hull_meV_per_atom": 0, "cohesive_energy_eV_per_atom": 4.28, "band_gap_eV": 0.0, "states_at_fermi_level_per_eV_per_atom": 0.3, "unenhanced_sommerfeld_coefficient_mJ_per_K2_per_mol_of_atoms": 0.71, "density_g_per_cm3": 6.25, "volume_Å3_per_atom": 24.97, "magnetic_order": "antiferromagnetic", "kind_of_order_is_decided_in_this_method": true, "net_moment_μB_per_formula_unit": 0.0, "formation_energy_with_spin_orbit_eV_per_atom": -0.687, "band_gap_with_spin_orbit_eV": 0.0, "states_at_fermi_level_with_spin_orbit_per_eV_per_atom": 0.31, "dimensions_of_bonding": 3, "is_polar": false, "nearest_neighbours_Å": {"Mn–Sn": 2.66, "Y–Sn": 3.13}, "neighbours": {"Y1": "7 Sn at 3.14 to 3.67 Å, 4 Mn (2 at 3.30, 1 at 3.32 and 1 at 3.54 Å) and 1 Y at 3.69 Å", "Y2": "6 Sn at 3.13 to 3.36 Å, 2 Mn at 3.36 Å and 6 Y at 3.75 to 4.02 Å", "Mn": "4 Sn (2 at 2.66, 1 at 2.79 and 1 at 2.81 Å) and 6 Y at 3.30 to 3.54 Å", "Sn1": "3 Mn (2 at 2.66 and 1 at 2.81 Å), 1 Sn at 3.01 Å and 5 Y (1 at 3.13, 2 at 3.28 and 2 at 3.30 Å) [1 more Y at 3.67 Å]", "Sn2": "1 Mn at 2.79 Å, 1 Sn at 2.91 Å and 7 Y at 3.14 to 3.36 Å"}, "shortest_distances_of_other_pairs_Å": {"Mn–Mn": 3.74}, "lowest_mixture_of_other_formulas": [{"formula": "YSn", "space_group": "Cmcm", "share_of_atoms": 0.8, "formation_energy_eV_per_atom": -0.853, "structure_is_by_analogy": true}, {"formula": "Mn", "share_of_atoms": 0.2}], "energy_above_that_mixture_meV_per_atom": -3}, "notes_on_the_results": {"notes": ["The formation energy is relative to hcp Y (ferromagnetic in r²SCAN, unlike the real metal; the moments lower that metal by about 40 meV per Y atom), antiferromagnetic δ-Mn (lower in r²SCAN than its usual form) and grey Sn."]}, "run_times": {"relaxation_and_ground_state": ["The learned potential PET-OMat, first guess at the structure, which DFT may not use (10 atoms): 10 s on 4 vCPUs (AMD EPYC).", "r²SCAN single point (10 atoms, 50 k-points, spin-polarised): 13 s on 4 vCPUs (AMD EPYC).", "r²SCAN single point, 15 runs (spin-polarised): from 11 s (10 atoms, 200 k-points, light settings) to 48 s (10 atoms, 450 k-points) on 16 vCPUs, summing to 6.2 min.", "r²SCAN relaxation, 3 runs (spin-polarised): from 25 s (10 atoms, 192 k-points, 6 steps) to 76 s (20 atoms, 80 k-points, 5 steps) on 16 vCPUs (AMD EPYC), summing to 2.4 min.", "r²SCAN single point with band energies (10 atoms, 450 k-points, bands at 278 k-points, spin-polarised): 77 s on 16 vCPUs (AMD EPYC).", "r²SCAN single point with density of states (10 atoms, 100 k-points, 800-point k-mesh for the density of states, spin-polarised): 41 s on 16 vCPUs (Intel Xeon).", "r²SCAN+SOC single point with density of states (10 atoms, 100 k-points, 800-point k-mesh for the density of states): 1.9 min on 16 vCPUs (AMD EPYC).", "Together these used 3.4 vCPU-hours."]}}